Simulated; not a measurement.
{"formula": "Y2O3", "space_group": "R-3c", "property": "orbital make-up of the electronic states", "method": {"name": "r²SCAN, with Löwdin's projections of the states", "program": "our DFT code", "known_error": "In our tests on 61 crystals, our DFT code and VASP agreed within 0.05 eV on a centre and 1 point on a share nine times in ten, but another choice of orbitals often changes a share by 10 to 60% of itself, and typically moves a centre by 0.1 eV, or by 0.3 for an early metal's d and 0.7 for a metal's p."}, "notes": ["Our DFT code projects the states on free atoms' orbitals, made orthogonal by Löwdin's method, and our own script averages over energy, so counts and shares are approximate.", "A shell's centre is the mean energy of the middle 80% of its filled states, over all its element's atoms, and its marks are the means around their 10% and 90% points. Its count includes its share of the bonds, so a formally empty shell has one too.", "What a shell has below the lowest energy that is counted, as in the 2s bands of N, O and F, is left out, so its count can be short.", "Energies are from the valence-band top, and states are counted down to −12 eV. A shell may have gaps between its marks, so its centre is a mean and needn't be a level. Weight in a distant band can pull a mark far out, and the centre too.", "The shares of the highest filled and the lowest empty state are means over any states that are degenerate with them. Those within 0.3 eV can differ, since a flatter band nearby can outweigh that state.", "The d shell of Y is wide enough to take in part of the neighbours' states, so its weight in the filled states can be too high.", "The remaining notes are on the crystal's structure and ground state.", "The gap in r²SCAN is typically 20 to 30% too narrow, by our tests."], "caution": "Some of these results are doubtful; see the notes after them.", "structure": {"cell": {"a": 5.784, "c": 15.079}, "sites": [["Y", "12c", 0, 0, 0.1417], ["O", "18e", 0.2926, 0, 0.25]], "relaxed_in": "r²SCAN", "starting_structure": "a calculated one from the Open Quantum Materials Database"}, "values": {"filled_shells": {"Y 4d": {"electrons_per_atom": 1.2, "centre_eV": -1.81, "lower_mark_eV": -2.6, "upper_mark_eV": -0.8}, "O 2p": {"electrons_per_atom": 4.9, "centre_eV": -1.22, "lower_mark_eV": -2.4, "upper_mark_eV": -0.2}}, "shares_within_0.3_eV_of_the_valence_band_top_percent": {"O 2p": 94, "Y 4d": 3, "the rest": 3}, "shares_within_0.3_eV_of_the_conduction_band_bottom_percent": {"Y 4d": 36, "O 2p": 4, "the rest": 59}, "shares_of_the_highest_filled_state_percent": {"O 2p": 95, "Y 4d": 1, "the rest": 4}, "shares_of_the_lowest_empty_state_percent": {"Y 4d": 26, "O 2p": 1, "the rest": 73}}, "ground_state": {"method": "r²SCAN", "program": "our DFT code", "energy_above_hull_meV_per_atom": 50, "magnetic_order": "none"}, "notes_on_the_results": {"notes": ["The rest of the states lies in shells that aren't named, such as most elements' outer s, or in no orbital, as between the atoms. At the conduction-band bottom it is so large that the named shells are a poor description. Most metals' empty p shells aren't projected on, so their neighbours' counts and shares take in part of that weight.", "The remaining notes are on the crystal's structure and ground state.", "The crystal lies 50 meV per atom above another structure of this formula, a measured one (COD 1513300) in space group Ia-3."]}, "run_times": {"this_property": ["Our DFT code, r²SCAN single point with density of states (10 atoms, 6×6×6 k-mesh, 12×12×12 k-mesh for the density of states): 10 s on 16 vCPUs (AMD EPYC)."]}}